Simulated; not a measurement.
{"formula": "CdBeSe2", "space_group": "Pna2_1", "property": "point defect", "of": {"defect": "Se vacancy", "site": ["Se", "4a", 0.109, 0.1518, 0.5961]}, "method": {"name": "DD-RSH-CAM supercell at one k-point, with the atoms held where r²SCAN left them after a search in PBEsol, and corrected for its size", "program": "VASP 6.6.1, with our DFT code for the band gap and the permittivities, and pydefect 0.10.1 for the correction", "known_error": "Seven anion vacancies' levels were 0.2 eV from measured ones on average."}, "notes": ["The remaining notes are on the crystal's structure and ground state.", "The gap in r²SCAN is typically 20 to 30% too narrow, by our tests."], "structure": {"cell": {"a": 6.785, "b": 8.032, "c": 6.525}, "sites": [["Cd", "4a", 0.0887, 0.1227, 0], ["Be", "4a", 0.0719, 0.6258, 0.0014], ["Se", "4a", 0.0534, 0.5982, 0.6575], ["Se", "4a", 0.109, 0.1518, 0.5961]], "relaxed_in": "r²SCAN", "starting_structure": "a calculated one from the Alexandria database"}, "values": {"host_band_gap_eV": 3.31, "stable_charges": [2, 0], "transition_levels": [{"charges": "+2/0", "above_valence_band_eV": 1.66, "below_conduction_band_eV": 1.64}]}, "ground_state": {"method": "r²SCAN", "program": "our DFT code", "energy_above_hull_meV_per_atom": 26, "magnetic_order": "none"}, "notes_on_the_results": {"notes": ["Charges from +2 to −2 were calculated, in a supercell of 64 atoms whose images lie 12.4 Å apart. There, at one mean-value k-point, away from Γ, VASP relaxed 15 defect structures with PBEsol, and then, with r²SCAN, the best at each charge that the defect held. A relaxation stops, often at its first step in the second functional, once it is predicted to gain under 4 meV more in the first or 8 meV in the second, and that gain is counted. One that runs out of steps may have up to 50 meV left. The size correction (after Kumagai and Oba) uses a static permittivity of 9.0 to 9.7 by axis. Of two sites it is on the one that is lowest at a charge of +2, by 0.15 eV in PBEsol. Its other charges were started only there, and on another site its levels may differ.", "VASP then ran DD-RSH-CAM on five of the defect's structures and on the perfect cell, with the atoms held. Those are the states that were stable in r²SCAN or might become so, and the hybrid hasn't tested any other charge. The valence-band top is the perfect cell's highest level, moved by r²SCAN's step from its k-point to the true top, and the gap of 3.3 eV is DD-RSH-CAM's by our DFT code. DD-RSH-CAM's share of exact exchange falls from 100% at short range to 16% at long range, which is the inverse of the crystal's electronic permittivity, and is half way between at 0.4 Å.", "As the Fermi level rises through the gap, the defect's charge goes from +2 to 0. (+2/0) lies 1.66 eV above the valence-band top and 1.64 eV below the conduction-band bottom. It takes more than one electron at once (negative U), and there the charge +1 lies 0.29 eV higher. No negative state was found to be stable in the gap (though the crossing (0/−1) lies only 0.08 eV inside the conduction band).", "Counting from the valence-band top, the study from r²SCAN's energies, in HSE06's gap of 2.8 eV, has (+2/0) at 1.18 eV. That puts (+2/0) 1.64 eV below HSE06's conduction-band bottom.", "At a charge of +2, its 2 nearest Be (at first 2.26 Å away) move about 0.6 Å outwards, and its 2 nearest Cd (at first 2.65 Å away) move about 0.6 Å outwards. At a charge of 0, its 2 nearest Be (at first 2.26 Å away) move about 0.5 Å outwards, and its 2 nearest Cd (at first 2.65 Å away) move about 0.7 Å inwards."]}, "run_times": {"this_property": ["Our DFT code, r²SCAN DFPT permittivity and Born charges with their ground state (16 atoms, 48 k-points, further k-points of its own for the field's response): 68 s on 16 vCPUs (AMD EPYC).", "Our DFT code, RPA@r²SCAN dielectric matrix at one q-point with its ground state (16 atoms, 2 k-points, 1,483 empty bands, 150 eV screening cutoff): 55 s on 16 vCPUs (AMD EPYC).", "Our DFT code, DD-RSH-CAM single point (16 atoms, 36 k-points): 2.7 min on 16 vCPUs (AMD EPYC).", "Our DFT code, r²SCAN single point (16 atoms, 36 k-points): 16 s on 4 vCPUs (AMD EPYC).", "Our DFT code, HSE06 single point (16 atoms, 36 k-points): 1.8 min on 16 vCPUs (AMD EPYC).", "Our DFT code, r²SCAN single point with band energies (16 atoms, 54 k-points, bands at 4 k-points): 22 s on 4 vCPUs (AMD EPYC).", "Our DFT code, r²SCAN DFPT Γ-point phonons, permittivity and Born charges with their ground state (16 atoms, 48 k-points, further k-points of its own for the field's response): 2.9 min on 16 vCPUs (AMD EPYC).", "pydefect, finite-size charge corrections, 19 runs: 2 to 3 s each on 4 vCPUs, summing to 48 s.", "Its runs, timed or not, include those on the perfect crystal, and the semilocal search for the defect's structures."]}}